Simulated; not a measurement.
{"formula": "Sc3ZrS4", "space_group": "P2/c", "property": "Bader charges", "method": {"name": "r²SCAN, with Bader's analysis of the density", "program": "our DFT code", "known_error": "In our tests on over 100 crystals, our DFT code's and VASP's mean charges of an element differed by 0.01 e in the median, and by about 0.3 e at most, in perchlorates, where our DFT code's match a calculation with all the electrons."}, "notes": ["Sites are numbered by element in the order of the structure's list, and are given only where an element's atoms differ by 0.05 e or more.", "A Bader charge is not an oxidation state: in a salt it's usually smaller, and in an alloy it also counts how the atoms share the space.", "Our own script averages the atoms' charges, and gives any maximum of the density on a bond between two like atoms of a non-metal or metalloid to those atoms.", "Electrons between the atoms, as in an electride, count as an atom's unless the density has a maximum there."], "structure": {"cell": {"a": 6.405, "b": 7.379, "c": 6.364, "beta": 109.33}, "sites": [["Sc", "2e", 0, 0.1167, 0.25], ["Sc", "2e", 0, 0.6279, 0.25], ["Sc", "2f", 0.5, 0.3622, 0.25], ["Zr", "2f", 0.5, 0.892, 0.25], ["S", "4g", 0.2419, 0.1301, 0.9964], ["S", "4g", 0.252, 0.3759, 0.501]], "relaxed_in": "r²SCAN", "starting_structure": "a calculated one from the Alexandria database"}, "values": {"mean_charges_e": {"Sc": 1.63, "Zr": 1.63, "S": -1.63}, "charges_of_unlike_sites_e": {"S1": -1.69, "S2": -1.57}, "mean_basin_volumes_Å3": {"Sc": 10.7, "Zr": 14.5, "S": 23.9}}, "ground_state": {"method": "r²SCAN", "program": "our DFT code", "energy_above_hull_meV_per_atom": 82, "magnetic_order": "none"}, "run_times": {"this_property": ["Our DFT code, r²SCAN single point with Bader charges (16 atoms, 300 k-points): 12 s on 16 vCPUs (AMD EPYC)."]}}